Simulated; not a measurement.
{"formula": "Ta2VRu5", "space_group": "Pbam", "property": "Mössbauer parameters", "of": {"nucleus": "99Ru"}, "method": {"name": "r²SCAN", "program": "dft", "known_error": "In our tests its isomer shifts missed 11 measured ones by 0.06 mm/s on average, of a range of 1.9."}, "notes": ["The parameters are for atoms at rest. Velocities are for the γ ray of 89.4 keV. The coupling is eQVzz, for the excited level's tabulated quadrupole moment Q of +231 mb (Stone, IAEA, INDC(NDS)-0833, 2021). A site's number counts its element's sites in the structure's order.", "The isomer shift is against Ru metal, from the density at the nucleus by a straight line that is fitted to the measured shifts of 11 sites. Four of those are complex ions, which we calculated in salts of our own choice. We haven't compared this nucleus's calculated couplings with measured ones.", "Spin–orbit coupling is left out, which can move the gradients at and beside Ta. In our tests it moved some heavy elements' by next to nothing, and Bi's in Bi₂Se₃ by over half.", "Where the asymmetry is near 1, the signs and Vzz's axis say little."], "structure": {"cell": {"a": 5.341, "b": 10.339, "c": 4.228}, "sites": [["Ta", "4g", 0.1522, 0.3589, 0], ["V", "2b", 0, 0, 0.5], ["Ru", "2d", 0, 0.5, 0.5], ["Ru", "4g", 0.1701, 0.1055, 0], ["Ru", "4h", 0.1208, 0.7683, 0.5]], "relaxed_in": "r²SCAN", "starting_structure": "a guess, made by putting other elements into another crystal's structure, and relaxing or resizing it with learned potentials"}, "values": {"sites": {"Ru1": {"isomer_shift_mm_per_s": -0.08, "quadrupole_coupling_mm_per_s": 0.44, "Vzz_1e21_V_per_m2": 5.69, "asymmetry": 0.71, "Vzz_axis": "at 48° to its shortest bond (to V)"}, "Ru2": {"isomer_shift_mm_per_s": -0.03, "quadrupole_coupling_mm_per_s": -0.38, "Vzz_1e21_V_per_m2": -4.94, "asymmetry": 0.43, "Vzz_axis": "towards a neighbouring Ru"}, "Ru3": {"isomer_shift_mm_per_s": -0.04, "quadrupole_coupling_mm_per_s": 0.34, "Vzz_1e21_V_per_m2": 4.34, "asymmetry": 0.94, "Vzz_axis": "at 27° to its shortest bond (to V)"}}, "mean_isomer_shift_mm_per_s": -0.04}, "ground_state": {"method": "r²SCAN", "program": "dft", "energy_above_hull_meV_per_atom": 0, "magnetic_order": "none"}, "notes_on_the_results": {"notes": ["By Löwdin's projections, Ru1's d orbitals hold 7.33 electrons, and dxy + dx²−y² − (dxz + dyz)/2 − dz² is +0.06, with z along the axis of Vzz; Ru2's d orbitals hold 7.35 electrons, and dxy + dx²−y² − (dxz + dyz)/2 − dz² is −0.06, with z along the axis of Vzz; Ru3's d orbitals hold 7.30 electrons, and dxy + dx²−y² − (dxz + dyz)/2 − dz² is +0.05, with z along the axis of Vzz. These counts move charge from anions to cations, so they compare only between sites with like neighbours, and to about 0.03 electron. A positive imbalance makes Vzz more positive, but uneven p orbitals, which aren't counted, often outweigh it."]}, "run_times": {"this_property": ["r²SCAN single point with electric field gradients, 2 runs (16 atoms): 21 s (378 k-points) and 35 s (792 k-points) on 16 vCPUs (Intel Xeon).", "r²SCAN single point (16 atoms, 378 k-points): 19 s on 16 vCPUs (AMD EPYC).", "Together these used 20 vCPU-minutes."]}}